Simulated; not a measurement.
{"step": "CH3C(CH3)OH* → CH3C(CH2)OH* + H*", "face": "Ni(111)", "about": "Part of a network of reactions for the thermal atomic layer deposition of Ni on itself. The slab was cut from the crystal at rev-vdW-DF2's lattice (a = 3.497 Å), and is 6.1 Å thick, with its lowest 50% of atoms held. It's a magnet in rev-vdW-DF2, with up to 0.7 μB on an atom, and the learned potentials that proposed its structures take no spin. In rev-vdW-DF2's tests of this slab with Cl, CO and an adatom, a finer k-mesh than the energies' moved an energy of adsorption by up to 0.01 eV (0.8%), a wider cell (where the site was the same) by 0.007 eV (0.4%), and more held layers by 0.01 eV (0.6%), where the percentages are of those energies' mean size. r²SCAN+rVV10 makes the clean slab a stronger magnet than rev-vdW-DF2 does (0.81 μB an atom against 0.65), and can stand apart on it: counted from CH₄ and H₂, it puts a C atom 0.48 eV higher, against at most 0.13 on the pure metals without spin.", "method": "Plane-wave PAW DFT in our DFT code. rev-vdW-DF2 made the structures and vibrations, from starts that learned potentials proposed, and r²SCAN+rVV10, optB88-vdW and RPBE are single points on those structures. optB88-vdW is close kin to rev-vdW-DF2, so their agreement shows little, and RPBE has no dispersion, so it binds large fragments too weakly. A star marks what is adsorbed. Each fragment is alone in its cell on a clean face, where a film that grows is crowded and rough. Energies are electronic, with no zero-point energy unless they say so. The slab is Ni64, with its lowest 32 atoms held, in a cell of 0.85 nm² by 22.5 Å, with a dipole correction. Its k-mesh is 2×2 shifted for structures and 3×3 shifted for energies, which are extrapolated from a Gaussian smearing of 0.2 eV. Each energy had a search for lower electronic states. rev-vdW-DF2's also tested for a magnet, and the other methods have spin only where it found one. Wavenumbers are with the slab held still, so by the reduced mass the stretch of a bond to one of its atoms is too low, by up to about half where that atom is much the lighter. Reactants and products are each at their lowest found, and apart, from runs that aren't among those timed here. Atoms count as bonded within 1.22 times the sum of their covalent radii plus 0.1 Å, and hollows of different stacking aren't told apart.", "search": "The learned potential PET-MAD began 18 scans and 40 guesses with the bonds half made, and refined the lowest, which it also tried at 24 other places. Another learned potential climbed from 32 copies of the lowest tops. DFT tried 4 of the lowest paths, and a lower one may exist. Moves between sites and conformers are taken to be faster than the step. One calculator jumped between all these structures, which is the likely cause of any warning on its trajectory's energy.", "known_errors": ["Against 15 barriers of small molecules on Ru, Rh, Ir and NiAl, derived from measurements (three are those of functionals that match molecular beams, one of them RPBE), the mean absolute error was 0.41 eV (46% of the mean size) in rev-vdW-DF2, 0.50 (55%) in r²SCAN+rVV10, 0.35 (39%) in optB88-vdW and 0.16 (18%) in RPBE. On average rev-vdW-DF2 put the 7 from the gas 0.56 eV (77%) too low, the 5 splittings on the surface 0.29 eV (31%) too low and the 3 recombinations 0.28 eV (22%) too high. In rev-vdW-DF2, 29 differences between them of over 0.2 eV (0.87 on average) were 58% off, and 86% had the right sign. So rev-vdW-DF2 missed our pass mark (0.2 eV and 25%, with differences under 50% off and 85% right in sign). RPBE met it. Trends between faces are barely tested. No measured case had a halogen, a precursor or a large ligand, or was on Mo or a silicide.", "A random 162 steps were searched again on PET-MAD alone, about three times as hard and from another seed. In rev-vdW-DF2 its top was over 0.1 eV lower (about 14% of a typical barrier) in 24, and that much higher in 11. Only 10 of the lower ones were converged saddles that lead to the products, and those were at most 0.5 eV lower.", "As a test of the program alone, VASP made r²SCAN+rVV10 single points on the same structures for 1099 steps of smaller fragments without spin. Its barriers differed from our DFT code's by a mean 0.004 eV (0.6% of their mean size), and by at most 0.03."], "outcome": "The top is a saddle that was converged on DFT's forces, with a negative curvature along its mode. DFT relaxations from its two sides gave the structures before and after it. Those could stop at 0.05 eV/Å, so either may be a shelf and no true minimum.", "top_above_the_reactants_eV": {"rev-vdW-DF2": 0.57, "r²SCAN+rVV10": 0.62, "optB88-vdW": 0.68, "RPBE": 0.73, "range": "0.16 eV, 25% of their mean size (0.11 eV without RPBE)"}, "reaction_energy_eV": {"rev-vdW-DF2": -0.39, "r²SCAN+rVV10": -0.38, "optB88-vdW": -0.24, "RPBE": -0.24, "range": "0.15 eV, 48% of their mean size (0.15 eV without RPBE)", "signs": "agree"}, "rates": {"about": "By transition-state theory, at kT/h over the highest in free energy of the top and the two sides, with no tunnelling, diffusion or count of equivalent paths. Where two fragments meet, a constant is per site, and is to be multiplied by both coverages. The adsorbate's atoms vibrate harmonically on a rigid slab, with imaginary modes and those under 50 cm⁻¹ raised to that, which understates the entropy of what is loosely bound.", "°C": [200, 300, 400], "forward": {"rev-vdW-DF2_zero_point_change_to_the_top_eV": -0.15, "rev-vdW-DF2_prefactor_over_the_top_at_300_°C_per_s": "7.1e+12", "log10_rate_constant_per_s": {"rev-vdW-DF2": [8.3, 9.1, 9.8], "r²SCAN+rVV10": [7.7, 8.7, 9.3], "optB88-vdW": [7.2, 8.2, 9.0], "RPBE": [6.6, 7.7, 8.5], "range": [1.7, 1.4, 1.3], "range_without_RPBE": [1.1, 0.9, 0.8]}}, "backward": {"rev-vdW-DF2_zero_point_change_to_the_top_eV": 0.01, "rev-vdW-DF2_prefactor_over_the_top_at_300_°C_per_s": "9.4e+12", "log10_rate_constant_per_s": {"rev-vdW-DF2": [2.5, 4.4, 5.7], "r²SCAN+rVV10": [2.1, 4.0, 5.4], "optB88-vdW": [3.0, 4.8, 6.1], "RPBE": [2.4, 4.3, 5.6], "range": [0.9, 0.8, 0.7], "range_without_RPBE": [0.9, 0.8, 0.7]}}}, "in_rev-vdW-DF2": {"apart": {"CH3C(CH3)OH*": "C to 1 Ni; O to 1 Ni", "CH3C(CH2)OH*": "C to 3 Ni; C to 1 Ni", "H*": "H to 3 Ni"}, "along_the_path": {"before": {"eV_against_the_top_on_the_structures_mesh": -0.58, "parting_C6–H9_Å": 1.11, "bonded": "C to 1 Ni; O to 1 Ni"}, "top": {"eV_against_the_top_on_the_structures_mesh": 0.0, "parting_C6–H9_Å": 1.48, "bonded": "C to 1 Ni (×2); H to 1 Ni; O to 1 Ni"}, "after": {"eV_against_the_top_on_the_structures_mesh": -0.86, "parting_C6–H9_Å": 2.85, "bonded": "C to 1 Ni; C to 2 Ni; H to 3 Ni"}}, "at_the_top": {"bonds_to_the_slab_Å": {"C5–Ni(s)": [1.99], "C6–Ni(s)": [2.09], "H9–Ni(s)": [1.53], "O10–Ni(s)": [2.1]}, "own_bonds_Å": {"C1–C5": 1.53, "C5–C6": 1.5, "C5–O10": 1.46}, "bader_charge_e": -0.18, "bader_charges_e": {"C1": 0.02, "C5": 0.28, "C6": -0.13, "O10": -1.02}, "work_function_eV": {"clean": 5.33, "with_it": 4.33}, "d_band_centre_of_the_bonded_atoms_when_clean_eV": -1.46, "moment_of_the_cell_μB": {"clean": 41.45, "with_it": 40.32}, "largest_move_of_a_slab_atom_Å": 0.16, "wavenumbers_cm-1": "946i 78 104 119 183 198 248 275 344 431 453 561 589 732 814 908 990 1009 1053 1116 1172 1256 1339 1383 1414 1426 1764 2893 2955 2981 3019 3027 3470", "structure_Å": "C1 0.00 0.00 2.96; H2 0.10 -1.08 2.78; H3 1.00 0.45 2.86; H4 -0.37 0.17 3.99; C5 -0.96 0.65 1.97; C6 -1.14 2.12 2.17; H7 -2.02 2.35 2.78; H8 -0.23 2.57 2.59; H9 -1.30 3.29 1.27; O10 -2.30 0.06 2.10; H11 -2.19 -0.91 2.20; Ni(s) -0.29 0.17 0.16; Ni(s) -1.49 2.30 0.11; Ni(s) -2.79 0.12 0.06"}}, "run_times": ["a search for a fragment's poses with the learned potential PET-MAD (75 atoms): 658 s on 16 vCPUs (Intel Xeon).", "a search for a step's saddles with the learned potential PET-MAD (75 atoms): 997 s on 16 vCPUs (Intel Xeon).", "rev-vdW-DF2 search for a saddle and its ends in our DFT code, with the learned potential PET-MAD choosing the steps, 2 runs (75 atoms): 775 to 4,771 s each on 16 vCPUs (AMD EPYC, Intel Xeon).", "rev-vdW-DF2 relaxation of a slab in our DFT code (64 atoms): 78 s on 16 vCPUs (AMD EPYC).", "rev-vdW-DF2 single point on a slab in our DFT code, with a search for lower electronic states, 3 runs (64 to 75 atoms): 145 to 168 s each on 16 vCPUs (AMD EPYC, Intel Xeon).", "r²SCAN+rVV10 single point on a slab in our DFT code, with a search for lower electronic states, 2 runs (64 to 75 atoms): 441 to 550 s each on 16 vCPUs (AMD EPYC, Intel Xeon).", "optB88-vdW single point on a slab in our DFT code, with a search for lower electronic states, 2 runs (64 to 75 atoms): 158 to 273 s each on 16 vCPUs (AMD EPYC, Intel Xeon).", "RPBE single point on a slab in our DFT code, with a search for lower electronic states, 2 runs (64 to 75 atoms): 316 to 392 s each on 16 vCPUs (Intel Xeon).", "searches for saddles and their ends with a learned potential, and not DFT (75 atoms): 15 s on one shared H100.", "rev-vdW-DF2 force constants of an adsorbate by finite differences in our DFT code, 2 runs (75 atoms): 1,489 to 4,650 s each on 16 vCPUs (Intel Xeon)."]}